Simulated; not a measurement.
{"formula": "BiScIrO6", "space_group": "P-31c", "property": "phonon spectrum", "method": {"name": "harmonic phonons by finite displacements in r²SCAN", "program": "The DFT code for the forces and phonopy 4.13 for the interpolation, with our own scripts for the force constants and sums", "known_error": "In our tests on crystals that r²SCAN makes magnetic metals, the highest optical frequency at Γ, without any longitudinal shift, was typically 4% from the measured one and at worst 19% (12 crystals), but it gave a stable ferromagnet (hcp Co) a large imaginary mode in two programs."}, "notes": ["The force constants are from frozen waves at 6 distinct wavevectors, on a superlattice that is at least 10 Å across. The softest waves were calculated again with more k-points.", "Its magnetic state has less symmetry than its space group, as has any distortion that comes with it, which can split modes, and where it makes two kinds of one named point, the softer is listed.", "The electrons are smeared by 0.15 eV, which weakens any anomaly that comes from the Fermi surface.", "The sums over the modes are given whether or not the crystal survives to each temperature, and leave out anharmonicity, thermal expansion, the electrons' part and the spins' part.", "The k-points can move a metal's low modes far: in our tests a denser mesh raised one by half in one metal, and made a large imaginary one real in another.", "The spectrum is that of this magnetic state, and weak moments that the real metal lacks could hide an instability.", "An instability that the Fermi surface causes between the calculated wavevectors could be missed, as could a weak one to a uniform strain.", "The Debye temperature is that of a Debye spectrum with the same mean frequency, and can lie far from the usual one, which rests on the sound waves.", "The dispersion's lines are in the reciprocal axes of the conventional cell, and run from Γ up to the wave that doubles the primitive cell. A point with * is interpolated, which is least sure for the lowest branches, and can make a real mode imaginary. The moments make some equivalent directions unlike. Each line is only one of those, and its indices don't say which.", "The vibrations are calculated without spin–orbit coupling, which can shift them with such heavy atoms.", "The remaining notes are on the crystal's structure and ground state.", "The magnetic orders were compared without spin–orbit coupling, which is strong on Ir, and can change which is lowest.", "r²SCAN can choose the wrong magnetic order, or give one to a crystal that really has none."], "caution": "Some of these results are doubtful; see the notes after them.", "values": {"has_imaginary_modes": false, "highest_frequency_cm-1": 666, "optical_frequencies_at_gamma_cm-1": [71, 71, 91, 95, 96, 96, 105, 105, 108, 123, 158, 165, 176, 199, 206, 215, 271, 274, 274, 288, 289, 291, 300, 300, 310, 311, 342, 389, 391, 440, 445, 450, 452, 454, 454, 466, 466, 502, 505, 507, 514, 515, 552, 563, 565, 568, 593, 595, 644, 650, 659], "frequencies_at_zone_boundary_cm-1": {"M": [28, 57, 65, 66, 68, 76, 85, 87, 95, 106, 125, 139, 139, 143, 198, 202, 215, 223, 236, 245, 247, 260, 260, 279, 282, 288, 298, 302, 334, 338, 416, 421, 428, 452, 455, 456, 457, 462, 476, 495, 500, 511, 517, 525, 535, 557, 572, 576, 592, 601, 614, 633, 644, 658], "A": [48, 48, 48, 48, 66, 66, 102, 102, 102, 102, 115, 115, 159, 159, 186, 186, 196, 196, 226, 226, 279, 279, 282, 282, 305, 305, 306, 306, 327, 327, 416, 416, 419, 419, 452, 452, 460, 460, 461, 461, 508, 508, 509, 509, 552, 552, 581, 581, 583, 583, 607, 607, 660, 660], "L": [60, 61, 71, 71, 74, 74, 78, 79, 99, 100, 131, 131, 143, 144, 194, 195, 226, 226, 245, 247, 253, 254, 269, 269, 286, 288, 294, 298, 334, 338, 434, 436, 437, 438, 442, 444, 456, 457, 484, 487, 508, 511, 522, 523, 535, 535, 572, 575, 598, 600, 630, 631, 646, 648]}, "dispersion_cm-1": {"(ζ, 0, 0)": {"ζ = 0": [0, 0, 0, 71, 71, 91, 95, 96, 96, 105, 105, 108, 123, 158, 165, 176, 199, 206, 215, 271, 274, 274, 288, 289, 291, 300, 300, 310, 311, 342, 389, 391, 440, 445, 450, 452, 454, 454, 466, 466, 502, 505, 507, 514, 515, 552, 563, 565, 568, 593, 595, 644, 650, 659], "ζ = 1/4*": [42, 49, 61, 73, 79, 82, 90, 92, 95, 102, 118, 127, 137, 148, 178, 186, 197, 210, 235, 255, 270, 273, 278, 280, 285, 294, 295, 304, 325, 334, 409, 427, 433, 439, 442, 452, 457, 465, 469, 483, 502, 510, 515, 521, 525, 533, 568, 576, 583, 588, 600, 629, 660, 664], "ζ = 1/2": [28, 57, 65, 66, 68, 76, 85, 87, 95, 106, 125, 139, 139, 143, 198, 202, 215, 223, 236, 245, 247, 260, 260, 279, 282, 288, 298, 302, 334, 338, 416, 421, 428, 452, 455, 456, 457, 462, 476, 495, 500, 511, 517, 525, 535, 557, 572, 576, 592, 601, 614, 633, 644, 658]}, "(ζ, ζ, 0)": {"ζ = 0": [0, 0, 0, 71, 71, 91, 95, 96, 96, 105, 105, 108, 123, 158, 165, 176, 199, 206, 215, 271, 274, 274, 288, 289, 291, 300, 300, 310, 311, 342, 389, 391, 440, 445, 450, 452, 454, 454, 466, 466, 502, 505, 507, 514, 515, 552, 563, 565, 568, 593, 595, 644, 650, 659], "ζ = 1/3*": [59, 60, 73, 74, 75, 77, 84, 90, 101, 121, 125, 126, 150, 154, 188, 190, 222, 223, 239, 240, 247, 263, 264, 278, 286, 289, 292, 293, 334, 342, 421, 423, 438, 445, 447, 449, 455, 459, 485, 489, 510, 512, 515, 521, 535, 536, 559, 565, 617, 617, 622, 631, 649, 652], "ζ = 1/2": [28, 57, 65, 66, 68, 76, 85, 87, 95, 106, 125, 139, 139, 143, 198, 202, 215, 223, 236, 245, 247, 260, 260, 279, 282, 288, 298, 302, 334, 338, 416, 421, 428, 452, 455, 456, 457, 462, 476, 495, 500, 511, 517, 525, 535, 557, 572, 576, 592, 601, 614, 633, 644, 658]}, "(0, 0, ζ)": {"ζ = 0": [0, 0, 0, 71, 71, 91, 95, 96, 96, 105, 105, 108, 123, 158, 165, 176, 199, 206, 215, 271, 274, 274, 288, 289, 291, 300, 300, 310, 311, 342, 389, 391, 440, 445, 450, 452, 454, 454, 466, 466, 502, 505, 507, 514, 515, 552, 563, 565, 568, 593, 595, 644, 650, 659], "ζ = 1/4*": [26, 26, 37, 64, 64, 86, 97, 98, 103, 105, 105, 121, 136, 161, 171, 182, 200, 206, 210, 252, 274, 276, 285, 288, 301, 302, 307, 308, 311, 338, 397, 399, 437, 440, 449, 450, 457, 457, 464, 465, 504, 507, 512, 512, 524, 553, 570, 571, 575, 590, 592, 638, 653, 661], "ζ = 1/2": [48, 48, 48, 48, 66, 66, 102, 102, 102, 102, 115, 115, 159, 159, 186, 186, 196, 196, 226, 226, 279, 279, 282, 282, 305, 305, 306, 306, 327, 327, 416, 416, 419, 419, 452, 452, 460, 460, 461, 461, 508, 508, 509, 509, 552, 552, 581, 581, 583, 583, 607, 607, 660, 660]}}, "density_of_states": {"bin_width_cm-1": 40, "percent_of_modes": [1, 9, 9, 7, 4, 6, 8, 8, 4, 0, 6, 10, 8, 6, 6, 4, 4]}, "mean_frequency_cm-1": 334, "mean_frequency_by_element_cm-1": {"Bi": 83, "Sc": 259, "Ir": 192, "O": 411}, "debye_temperature_of_the_mean_frequency_K": 640, "widest_gap_cm-1": 41, "branch_groups": [{"branches": 30, "range_cm-1": [0, 348], "kinetic_energy_percent": {"O": 47, "Bi": 20, "Ir": 17, "Sc": 16}}, {"branches": 24, "range_cm-1": [389, 666], "kinetic_energy_percent": {"O": 92}}], "zero_point_energy_meV_per_atom": 62.0, "vibrational_free_energy_meV_per_atom": {"50 K": 62, "100 K": 59, "200 K": 48, "298 K": 30, "600 K": -64, "1000 K": -245}, "vibrational_entropy_J_per_K_mol_atoms": {"50 K": 2.2, "100 K": 6.5, "200 K": 14.7, "298 K": 21.8, "600 K": 37.0, "1000 K": 49.2}, "isochoric_heat_capacity_J_per_K_mol_atoms": {"50 K": 4.0, "100 K": 8.6, "200 K": 15.7, "298 K": 19.5, "600 K": 23.3, "1000 K": 24.3}, "isochoric_specific_heat_at_298_K_J_per_g_K": 0.324, "mean_on_site_force_constant_N_per_m": {"Bi": 114, "Sc": 216, "Ir": 689, "O": 183}, "rms_displacement_along_one_axis_at_298_K_Å": {"Bi": 0.088, "Sc": 0.081, "Ir": 0.065, "O": 0.093}, "rms_displacement_along_one_axis_at_0_K_Å": {"Bi": 0.034, "Sc": 0.044, "Ir": 0.027, "O": 0.058}, "rms_displacement_by_axis_at_298_K_Å": {"Bi": {"c": 0.088, "perpendicular to c": 0.088}, "Sc": {"c": 0.102, "perpendicular to c": 0.069}, "Ir": {"c": 0.079, "perpendicular to c": 0.057}, "O": {"c": 0.103, "perpendicular to c": 0.088}}}, "structure": {"cell": {"a": 5.291, "c": 9.725}, "sites": [["Bi", "2b", 0, 0, 0], ["Sc", "2c", "1/3", "2/3", 0.25], ["Ir", "2d", "2/3", "1/3", 0.25], ["O", "12i", 0.0223, 0.3736, 0.6384]], "relaxed_in": "r²SCAN", "starting_structure": "a calculated one from the Alexandria database"}, "ground_state": {"method": "r²SCAN", "program": "dft", "energy_above_hull_meV_per_atom": 39, "magnetic_order": "antiferromagnetic"}, "notes_on_the_results": {"notes": ["The zone's boundary is listed only where a wave doubles the cell. The softest mode there has 63% of its kinetic energy on Bi, 16% on O and 16% on Sc.", "It's calculated as a metal, without LO–TO splitting, so if the real crystal has a gap, the top of each band of modes may be too low.", "The forces are those of its calculated antiferromagnetic order at 0 K.", "The remaining notes are on the crystal's structure and ground state.", "Without a U, the gap in r²SCAN of a compound with moments on an open d shell can be several times too narrow."]}, "run_times": {"this_property": ["r²SCAN single point, 181 runs (spin-polarised): from 42 s (36 atoms, 96 k-points) to 7.0 min (72 atoms, 96 k-points) on 16 vCPUs, summing to 8.1 h.", "phonopy, phonon spectrum and thermal properties from given force constants (18 atoms): 2 s on 4 vCPUs (AMD EPYC).", "phonopy, phonon density of states from given force constants (18 atoms): 2 s on 4 vCPUs (AMD EPYC).", "phonopy, phonon dispersion from given force constants (18 atoms): 2 s on 4 vCPUs (AMD EPYC).", "Together these used 129 vCPU-hours."]}}